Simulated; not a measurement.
{"formula": "Au6InAl3", "space_group": "P2_1/m", "property": "relaxed structure and formation energy", "method": {"name": "r²SCAN", "program": "our DFT code", "known_error": "On alloys and other crystals with few anions or none in our tests, it missed measured formation enthalpies by 0.05 eV per atom and volumes by 1.5% on average. Its competing phases and elements may have used any of our builds. Put on one zero, their energies agreed within 0.13 meV per atom in nine of ten, but about one magnetic run in fifty ended in another state."}, "notes": ["The values with spin–orbit coupling rest on a further run, with no atom moved. All the others leave it out. In our tests on six compounds, our DFT code and VASP differed by 0.01 eV per atom on average in the coupling's effect on the formation energy.", "The hull is built from a list of measured and predicted phases of these elements, in the same method. Most of those were relaxed by a learned potential and then loosely by DFT, which in a few left the potential's cell as it was.", "In our tests the cohesive energies of 22 transition metals missed by 0.4 eV per atom on average, and a compound carries its elements' errors in proportion.", "The states at the Fermi level are averaged over about 0.1 eV.", "A label such as Au1 counts that element's sites, in the structure's order.", "The formation energy is relative to fcc Au, tetragonal In and fcc Al.", "Our list of phases has no other structure of this formula, so none was compared."], "structure": {"cell": {"a": 9.022, "b": 3.7, "c": 11.318, "beta": 102.08}, "sites": [["Au", "2e", 0.0562, 0.25, 0.4147], ["Au", "2e", 0.1008, 0.25, 0.9582], ["Au", "2e", 0.3855, 0.25, 0.5104], ["Au", "2e", 0.655, 0.25, 0.9146], ["Au", "2e", 0.7605, 0.25, 0.697], ["Au", "2e", 0.7836, 0.25, 0.2137], ["In", "2e", 0.4887, 0.25, 0.2735], ["Al", "2e", 0.0705, 0.25, 0.1834], ["Al", "2e", 0.3786, 0.25, 0.9245], ["Al", "2e", 0.7869, 0.25, 0.4414]], "relaxed_in": "r²SCAN", "before_relaxation": {"source": "a calculated one from the Alexandria database", "space_group": "P2_1/m", "cell": {"a": 8.882, "b": 3.898, "c": 11.317, "beta": 104.02}, "sites": [["Au", "2e", 0.0605, 0.25, 0.4174], ["Au", "2e", 0.0873, 0.25, 0.9486], ["Au", "2e", 0.3945, 0.25, 0.527], ["Au", "2e", 0.6622, 0.25, 0.9205], ["Au", "2e", 0.7557, 0.25, 0.6908], ["Au", "2e", 0.784, 0.25, 0.2126], ["In", "2e", 0.4806, 0.25, 0.2659], ["Al", "2e", 0.0799, 0.25, 0.1853], ["Al", "2e", 0.3764, 0.25, 0.9241], ["Al", "2e", 0.7839, 0.25, 0.4429]]}}, "values": {"formation_energy_eV_per_atom": -0.279, "energy_above_hull_meV_per_atom": 61, "cohesive_energy_eV_per_atom": 3.65, "band_gap_eV": 0.0, "states_at_fermi_level_per_eV_per_atom": 0.27, "unenhanced_sommerfeld_coefficient_mJ_per_K2_per_mol_of_atoms": 0.64, "density_g_per_cm3": 12.39, "volume_Å3_per_atom": 18.47, "magnetic_order": "none", "formation_energy_with_spin_orbit_eV_per_atom": -0.292, "band_gap_with_spin_orbit_eV": 0.0, "states_at_fermi_level_with_spin_orbit_per_eV_per_atom": 0.28, "dimensions_of_bonding": 3, "is_polar": false, "nearest_neighbours_Å": {"Au–Al": 2.51, "Au–In": 2.88}, "neighbours": {"Au1": "4 Al (1 at 2.51, 1 at 2.65 and 2 at 2.67 Å) and 6 Au (3 at 2.94, 1 at 2.98 and 2 at 3.00 Å)", "Au2": "4 Al (1 at 2.61, 1 at 2.62 and 2 at 2.71 Å) and 6 Au (2 at 2.89, 2 at 3.00 and 2 at 3.02 Å)", "Au3": "2 Al at 2.55 Å (93° apart), 5 Au (2 at 2.82, 1 at 2.94 and 2 at 3.06 Å) and 3 In (1 at 3.02 and 2 at 3.09 Å)", "Au4": "3 Al (1 at 2.52 and 2 at 2.66 Å), 3 Au (1 at 2.82 and 2 at 3.00 Å) and 2 In at 2.91 Å", "Au5": "3 Al (2 at 2.59 and 1 at 2.95 Å), 5 Au (1 at 2.82, 2 at 2.94 and 2 at 3.06 Å) and 2 In at 2.98 Å", "Au6": "4 Al (1 at 2.57, 2 at 2.66 and 1 at 2.68 Å), 1 In at 2.88 Å and 3 Au (1 at 2.98 and 2 at 3.02 Å)", "In": "8 Au at 2.88 to 3.09 Å and 3 Al (1 at 2.95 and 2 at 3.32 Å)", "Al1": "7 Au at 2.59 to 2.71 Å", "Al2": "6 Au (1 at 2.52, 1 at 2.61 and 4 at 2.66 Å), 2 Al at 3.09 Å and 2 In at 3.32 Å", "Al3": "7 Au at 2.51 to 2.95 Å and 1 In at 2.95 Å"}, "shortest_distances_of_other_pairs_Å": {"In–In": 3.7}, "lowest_mixture_of_other_formulas": [{"formula": "Au7Al4", "space_group": "P2_1/m", "share_of_atoms": 0.825, "formation_energy_eV_per_atom": -0.349, "structure_is_from": "our own calculations"}, {"formula": "AuIn", "space_group": "Cmcm", "share_of_atoms": 0.1, "formation_energy_eV_per_atom": -0.28, "structure_is_from": "our own calculations"}, {"formula": "AuIn2", "space_group": "Fm-3m", "share_of_atoms": 0.075, "formation_energy_eV_per_atom": -0.312, "structure_is_from": "the Materials Project"}], "energy_above_that_mixture_meV_per_atom": 61}, "notes_on_the_results": {"notes": ["DFT reaches this structure both by itself and after a learned potential has taken the relaxation's first steps. No distortion of lower symmetry was looked for, except any that an order of spins or orbitals brings, so the crystal may be unstable against one.", "No lower state came from starting with parallel spins."]}, "run_times": {"relaxation_and_ground_state": ["The learned potential PET-MAD, first guess at the structure, which DFT may not use (20 atoms): 13 s on 4 vCPUs (AMD EPYC).", "Our DFT code, r²SCAN single point, 2 runs (20 atoms, spin-polarised): 15 s (24 k-points) and 16 s (30 k-points) on 4 vCPUs (AMD EPYC).", "Our DFT code, r²SCAN single point, 4 runs (20 atoms): from 9 s (96 k-points, light settings) to 39 s (240 k-points) on 16 vCPUs (Intel Xeon), summing to 80 s.", "Our DFT code, r²SCAN relaxation, 3 runs (20 atoms): from 23 s (48 k-points, 6 steps) to 2.0 min (240 k-points, 7 steps) on 16 vCPUs (Intel Xeon), summing to 3.3 min.", "Our DFT code, r²SCAN single point with band energies (20 atoms, 120 k-points, bands at 204 k-points): 60 s on 16 vCPUs (Intel Xeon).", "Our DFT code, r²SCAN single point with density of states (20 atoms, 70 k-points, 560-point k-mesh for the density of states): 25 s on 16 vCPUs (AMD EPYC).", "Our DFT code, r²SCAN+SOC single point with density of states (20 atoms, 70 k-points, 560-point k-mesh for the density of states): 88 s on 16 vCPUs (Intel Xeon).", "Together these used 2.1 vCPU-hours."]}}